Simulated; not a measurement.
{"formula": "Mn2Pd2Au3", "space_group": "C2/m", "property": "relaxed structure and formation energy", "method": {"name": "r²SCAN", "program": "dft", "known_error": "On magnetic metals in our tests, it missed measured formation enthalpies by 0.08 eV per atom and volumes by 2% on average. Its competing phases and elements may have used any of our builds. Put on one zero, their energies agreed within 0.13 meV per atom in nine of ten, but about one magnetic run in fifty ended in another state."}, "notes": ["A learned potential took the relaxation's first steps, and DFT finished it. No distortion of lower symmetry was looked for, except any that an order of spins or orbitals brings, so the crystal may be unstable against one.", "The values with spin–orbit coupling rest on a further run, with no atom moved and the spins started along c. All the others leave it out.", "The hull is built from a list of measured and predicted phases of these elements, in the same method. Most of those were relaxed by a learned potential and then loosely by DFT, which in a few left the potential's cell as it was.", "In our tests the cohesive energies of 22 transition metals missed by 0.4 eV per atom on average, and a compound carries its elements' errors in proportion.", "The states at the Fermi level are averaged over about 0.1 eV.", "A label such as Au1 counts that element's sites, in the structure's order.", "The formation energy is relative to antiferromagnetic δ-Mn (lower in r²SCAN than its usual form), fcc Pd (ferromagnetic in r²SCAN, unlike the real metal; the moments lower that metal by about 10 meV per Pd atom) and fcc Au.", "Our list of phases has no other structure of this formula, so none was compared.", "r²SCAN can give a metal moments that are too large, or that the real one lacks, and can choose the wrong order."], "caution": "Some of these results are doubtful; see the notes after them.", "values": {"formation_energy_eV_per_atom": -0.354, "energy_above_hull_meV_per_atom": 26, "cohesive_energy_eV_per_atom": 3.92, "band_gap_eV": 0.0, "states_at_fermi_level_per_eV_per_atom": 0.27, "unenhanced_sommerfeld_coefficient_mJ_per_K2_per_mol_of_atoms": 0.64, "density_g_per_cm3": 13.52, "volume_Å3_per_atom": 16.03, "magnetic_order": "antiferromagnetic", "kind_of_order_is_decided_in_this_method": true, "net_moment_μB_per_formula_unit": 0.0, "formation_energy_with_spin_orbit_eV_per_atom": -0.364, "band_gap_with_spin_orbit_eV": 0.0, "states_at_fermi_level_with_spin_orbit_per_eV_per_atom": 0.28, "dimensions_of_bonding": 3, "is_polar": false, "nearest_neighbours_Å": {"Mn–Pd": 2.72, "Au–Au": 2.79, "Mn–Au": 2.81}, "neighbours": {"Mn": "4 Pd (2 at 2.72, 1 at 2.80 and 1 at 2.89 Å), 7 Au at 2.81 to 2.87 Å and 1 Mn at 3.05 Å [cuboctahedron]", "Pd": "4 Mn (2 at 2.72, 1 at 2.80 and 1 at 2.89 Å), 6 Au at 2.81 to 2.89 Å and 2 Pd at 2.83 Å [cuboctahedron]", "Au1": "4 Mn at 2.81 Å, 6 Pd (4 at 2.81 and 2 at 2.83 Å) and 2 Au at 2.85 Å [cuboctahedron]", "Au2": "4 Au (1 at 2.79 and 3 at 2.85 Å), 5 Mn (2 at 2.82, 1 at 2.85 and 2 at 2.87 Å) and 3 Pd (2 at 2.85 and 1 at 2.89 Å) [cuboctahedron]"}, "lowest_mixture_of_other_formulas": [{"formula": "Mn2Pd3Au3", "space_group": "Cmmm", "share_of_atoms": 0.672, "formation_energy_eV_per_atom": -0.396, "structure_is_from": "our own calculations"}, {"formula": "MnAu2", "space_group": "I4/mmm", "share_of_atoms": 0.261, "formation_energy_eV_per_atom": -0.299, "structure_is_from": "the Materials Project"}, {"formula": "Mn11Pd12Au", "space_group": "Pmmm", "share_of_atoms": 0.067, "formation_energy_eV_per_atom": -0.532, "structure_is_from": "our own calculations"}], "energy_above_that_mixture_meV_per_atom": 26}, "structure": {"cell": {"a": 8.919, "b": 3.922, "c": 6.495, "beta": 99.06}, "sites": [["Mn", "4i", 0.4216, 0, 0.2736], ["Pd", "4i", 0.2831, 0, 0.8563], ["Au", "2a", 0, 0, 0], ["Au", "4i", 0.1385, 0, 0.4264]], "relaxed_in": "r²SCAN", "before_relaxation": {"source": "a calculated one from the Alexandria database", "space_group": "C2/m", "cell": {"a": 7.509, "b": 4.695, "c": 7.326, "beta": 115.98}, "sites": [["Mn", "4i", 0.4232, 0, 0.2636], ["Pd", "4i", 0.2833, 0, 0.849], ["Au", "2a", 0, 0, 0], ["Au", "4i", 0.1432, 0, 0.4197]]}}, "notes_on_the_results": {"notes": ["The crystal's relaxation moved far from the starting structure.", "Its electrons could fill whole bands, but these overlap the next by at least 1.22 eV."]}, "run_times": {"relaxation_and_ground_state": ["The learned potential PET-OMat, first guess at the structure, which DFT may not use (7 atoms): 8 s on 4 vCPUs (Intel Xeon).", "r²SCAN single point (7 atoms, 84 k-points, spin-polarised): 18 s on 4 vCPUs (Intel Xeon).", "r²SCAN single point, 21 runs (spin-polarised): from 11 s (7 atoms, 486 k-points, light settings) to 58 s (14 atoms, 240 k-points, light settings) on 16 vCPUs, summing to 9.8 min.", "r²SCAN relaxation, 7 runs (spin-polarised): from 24 s (7 atoms, 375 k-points, 5 steps) to 3.8 min (14 atoms, 180 k-points, 10 steps) on 16 vCPUs (Intel Xeon), summing to 12 min.", "r²SCAN single point with band energies (14 atoms, 455 k-points, bands at 535 k-points, spin-polarised): 2.6 min on 16 vCPUs (Intel Xeon).", "r²SCAN single point with density of states (14 atoms, 96 k-points, 768-point k-mesh for the density of states, spin-polarised): 49 s on 16 vCPUs (Intel Xeon).", "r²SCAN+SOC single point with density of states (14 atoms, 96 k-points, 768-point k-mesh for the density of states): 10 min on 16 vCPUs (Intel Xeon).", "Together these used 9.5 vCPU-hours."]}}